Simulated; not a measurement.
{"formula": "TiAg3Zn12", "space_group": "P4/mmm", "property": "pair of antisites", "of": {"defect": "Ag and Zn on each other's sites", "charge": 0}, "method": {"name": "r²SCAN supercell, relaxed in a fixed cell", "program": "dft", "known_error": "It wasn't checked against measurement; in our tests larger cells changed it by up to 0.52 eV, and may change it by more where the two atoms aren't neighbours or leave their sites."}, "notes": ["Two nearby atoms of unlike elements, from among Ag, Ti and Zn, were exchanged in a supercell of 80 atoms that repeats every 9.0 Å, and all atoms were relaxed in the fixed cell.", "An element's sites are numbered in the order in which the structure lists them."], "values": {"energy_to_exchange_two_nearby_atoms_eV": -0.13}, "structure": {"cell": {"a": 4.029, "c": 14.582}, "sites": [["Ti", "1a", 0, 0, 0], ["Ag", "1b", 0, 0, 0.5], ["Ag", "2g", 0, 0, 0.2464], ["Zn", "1c", 0.5, 0.5, 0], ["Zn", "1d", 0.5, 0.5, 0.5], ["Zn", "2h", 0.5, 0.5, 0.2548], ["Zn", "4i", 0, 0.5, 0.1239], ["Zn", "4i", 0, 0.5, 0.3749]], "relaxed_in": "r²SCAN", "starting_structure": "a calculated one from the Alexandria database"}, "ground_state": {"method": "r²SCAN", "program": "dft", "energy_above_hull_meV_per_atom": 32, "magnetic_order": "none"}, "notes_on_the_results": {"notes": ["The cheapest pair is Ag1–Zn2 (2.85 Å), whose exchange takes −0.13 eV. Since that is below zero, the crystal is lower with some atoms exchanged than in this order.", "The mean distance to the atoms that were nearest to each site goes from 2.76 to 2.73 Å with Zn on Ag1's site (11 Zn and 1 Ag, which end at 2.67 to 2.83 Å) and from 2.76 to 2.78 Å with Ag on Zn2's site (9 Zn and 3 Ag, which end at 2.71 to 2.93 Å).", "A learned potential (PET-OMat) gave DFT its first guesses, and found no other low minimum by pushing the atoms around this pair, leaving aside any in which it goes back. Also relaxed: Ag2–Zn2 (4.67 Å), 0.05 eV higher; Ag1–Zn5 (2.72 Å), 0.09 eV higher; Ag1–Zn3 (4.57 Å), 0.15 eV higher; Ag2–Zn5 (2.75 Å), 0.18 eV higher; Ag2–Zn3 (2.85 Å), 0.24 eV higher; Ag1–Zn4 (5.84 Å), 0.46 eV higher; Ag2–Zn4 (2.69 Å), 0.52 eV higher; Ag1–Zn1 (7.83 Å), 0.69 eV higher; Ag2–Ti (3.59 Å), 0.71 eV higher; Ag2–Zn1 (4.59 Å), 0.80 eV higher; Ag1–Ti (7.29 Å), 1.08 eV higher. Part of that comparison is only on the relaxation's coarser k-points. Further pairs were relaxed only with that potential, which puts Ti–Zn1 (2.85 Å), Ti–Zn4 (2.71 Å), Ti–Zn2 (7.83 Å) and 2 more higher, though it can misrank them."]}, "run_times": {"this_property": ["The learned potential PET-OMat, relaxations of a supercell with an antisite pair (80 atoms, 17 defect positions): 42 s on 16 vCPUs (AMD EPYC).", "r²SCAN relaxation in a fixed cell, 13 runs (80 atoms, 18 k-points): from 61 s to 3.1 min (both of those: 4 steps) on 16 vCPUs, summing to 19 min.", "r²SCAN single point, 29 runs: from 60 s (16 atoms, 700 k-points) to 17 min (80 atoms, 140 k-points) on 16 vCPUs, summing to 2.4 h.", "r²SCAN single point (16 atoms, 90 k-points): 22 s on 4 vCPUs (AMD EPYC).", "Together these used 45 vCPU-hours.", "Its runs, timed or not, include those on the perfect crystal."]}}